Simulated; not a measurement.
{"formula": "Nb2AuAl", "space_group": "P4/mmm", "property": "plasma frequency and Fermi velocity", "method": {"name": "r²SCAN", "program": "The DFT code and BoltzTraP2 26.3.1", "known_error": "In our tests on 28 metals, its plasma frequencies missed the measured ones by 13% in the median and were mostly too high, most of all in the magnets Fe and FeSn, at 1.7 and 2.6 times the measured."}, "notes": ["BoltzTraP2 interpolated the bands from 273 irreducible k-points. The sums over the Fermi surface are at 300 K, without spin–orbit coupling. The plasma frequency is Drude's, unscreened. All electrons are taken to have one mean free path λ, which isn't calculated. Correlations that make electrons heavier are left out."], "structure": {"cell": {"a": 3.9, "c": 4.449}, "sites": [["Nb", "2e", 0, 0.5, 0.5], ["Au", "1a", 0, 0, 0], ["Al", "1c", 0.5, 0.5, 0]], "relaxed_in": "r²SCAN", "starting_structure": "a calculated one from the Alexandria database"}, "values": {"plasma_frequency_eV": 5.03, "rms_fermi_velocity_1e5_m_per_s": 4.94, "resistivity_times_mean_free_path_1e-16_ohm_m2": 10.3, "lowest_plasma_frequency_eV": 3.7, "highest_plasma_frequency_eV": 5.57, "resistivity_times_mean_free_path_along_best_axis_1e-16_ohm_m2": 8.45, "resistivity_times_mean_free_path_along_worst_axis_1e-16_ohm_m2": 18.4}, "ground_state": {"method": "r²SCAN", "program": "dft", "energy_above_hull_meV_per_atom": 34, "magnetic_order": "none"}, "notes_on_the_results": {"notes": ["The plasma frequency is 5.57 eV in the ab plane and 3.70 along c, with a root mean square of 5.03. On their own k-mesh, these sums have 0.67 states per eV and atom at the Fermi level.", "The resistivity times λ is 8.45 × 10⁻¹⁶ Ω m² in the ab plane and 18.4 along c, with a harmonic mean of 10.3.", "The remaining notes are on the crystal's structure and ground state.", "The crystal lies 34 meV per atom above another structure of this formula, one built by analogy with a form of V₂AuAl, in space group I4/mmm."]}, "run_times": {"this_property": ["r²SCAN single point with band energies, 3 runs (4 atoms, 588 k-points): from 5 s (bands at 112 k-points) to 13 s (bands at 273 k-points) on 4 vCPUs (AMD EPYC), summing to 25 s.", "BoltzTraP2, band interpolation and Boltzmann transport, 2 runs (4 atoms, 5 bands): 9 s (273 irreducible k-points) and 10 s (112 irreducible k-points) on 4 vCPUs (AMD EPYC).", "Together these used 2.9 vCPU-minutes."]}}